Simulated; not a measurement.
{"formula": "YTa(PO4)2(SO4)", "space_group": "Cc", "property": "Pockels effect", "method": {"name": "r²SCAN perturbation theory for χ⁽²⁾, the Raman tensors, the Born charges and the vibrations at Γ, in a clamped cell at 0 K and at low optical frequency", "program": "The DFT code, with our own scripts for combining those by Veithen, Gonze and Ghosez's formula", "known_error": "In our tests on ten bulk crystals with gaps over 1.5 eV in r²SCAN, a main entry was typically 16% from the measured one and 0.6 to 1.3 times it, but three or four times off against films of AlN and GaN, and other entries were rougher."}, "notes": ["r is in Voigt's notation, with x along a, y along b and z normal to both. Symmetry gives the entries that aren't listed, and all change sign in the inverted crystal.", "Each largest value is over all polarisations of the light and directions of the field. The field's sense, which isn't given, is the one that makes r positive, and its parts' signs follow that.", "A field E changes the refractive index n by −n³rE/2.", "The electrons' and the ions' parts are given for the six largest entries only.", "The values leave out spin–orbit coupling.", "The remaining notes are on the crystal's structure and ground state.", "In a wide-gap oxide of Ti, V, Nb, Ta, Mo or W, the gap in r²SCAN is typically 0 to 15% below the measured edge of absorption, by our tests."], "caution": "Some of these results are doubtful; see the notes after them.", "structure": {"cell": {"a": 15.49, "b": 8.919, "c": 9.241, "beta": 124.73}, "sites": [["Y", "4a", -0.0028, 0.2492, -0.008], ["Ta", "4a", 0.2169, 0.2606, 0.6487], ["P", "4a", 0.127, 0.4715, 0.8352], ["P", "4a", 0.4659, 0.3663, 0.8308], ["S", "4a", 0.2442, 0.0811, 0.3408], ["O", "4a", 0.0519, 0.4377, 0.1772], ["O", "4a", 0.0778, 0.3578, 0.8857], ["O", "4a", 0.0671, 0.2121, 0.491], ["O", "4a", 0.1606, 0.1615, 0.1894], ["O", "4a", 0.2019, 0.4212, 0.4962], ["O", "4a", 0.2028, 0.3874, 0.7992], ["O", "4a", 0.2306, 0.084, 0.8046], ["O", "4a", 0.2407, 0.105, 0.4973], ["O", "4a", 0.345, 0.1248, 0.377], ["O", "4a", 0.3688, 0.2773, 0.7996], ["O", "4a", 0.4601, 0.4744, 0.3763], ["O", "4a", 0.4646, 0.3523, 0.6689]], "relaxed_in": "r²SCAN", "starting_structure": "a calculated one from the Materials Project"}, "values": {"largest_r_pm_per_V": 3.04, "largest_n3r_pm_per_V": 14.3, "largest_n3r_over_the_permittivity_along_the_field_pm_per_V": 1.65, "of_the_largest_r": {"light_polarised": "at θ = 79° from z and φ = 0° from x", "field": "at θ = 77° from z and φ = 0° from x", "electrons_part_pm_per_V": 0.93, "ions_part_pm_per_V": 2.11, "clamped_permittivity_along_the_field": 8.66, "vibrations_that_give_most": [{"frequency_cm-1": 338, "part_pm_per_V": 0.94, "kinetic_energy": "88% on O"}, {"frequency_cm-1": 254, "part_pm_per_V": 0.65, "kinetic_energy": "58% on O and 34% on Y"}]}, "r_pm_per_V": {"r11": -2.85, "r33": 1.67, "r21": 1.24, "r23": -1.17, "r42": -0.83, "r13": -0.68, "r51": -0.56, "r31": -0.29, "r53": -0.25, "r62": -0.01}, "electrons_parts_pm_per_V": {"r11": -0.61, "r33": 0.76, "r21": 0.63, "r23": -0.12, "r42": -0.13, "r13": -0.69}, "ions_parts_pm_per_V": {"r11": -2.24, "r33": 0.91, "r21": 0.61, "r23": -1.05, "r42": -0.7, "r13": 0.01}, "refractive_indices_for_light_polarised": {"at θ = 9° from z and φ = 180° from x": 1.65, "along b": 1.661, "at θ = 81° from z and φ = 0° from x": 1.674}}, "ground_state": {"method": "r²SCAN", "program": "dft", "energy_above_hull_meV_per_atom": 36, "magnetic_order": "none"}, "notes_on_the_results": {"notes": ["The electrons' response keeps r²SCAN's own gap, which is about 3.7 eV on its k-mesh, though a mesh can miss the band edges. The cell is clamped, as above its acoustic resonances, so the part that a piezoelectric strain adds is left out.", "With the force constants stiffer by an assumed error of 0.06 eV/Å², the largest r would be about 2.88 pm/V. With them as much softer, it could change far more.", "The product n³r is largest for about the same light and field as r.", "The ratio of n³r to the clamped permittivity along the field is largest for about the same light and field as r."]}, "run_times": {"this_property": ["r²SCAN DFPT Raman tensors and χ⁽²⁾ with their ground state (34 atoms, 2×2×2 k-mesh, further k-points of its own for the field's response): 2.1 min on 16 vCPUs (Intel Xeon).", "r²SCAN DFPT Γ-point phonons, permittivity and Born charges with their ground state (34 atoms, 24 k-points, further k-points of its own for the field's response): 2.1 min on 16 vCPUs (AMD EPYC).", "Together these used 67 vCPU-minutes."]}}